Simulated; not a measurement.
{"formula": "TaPCl10", "space_group": "P-1", "property": "refractive index and optical absorption", "method": {"name": "r²SCAN+rVV10 by independent particles, moved to HSE06's gap, without excitons, local fields, phonons or spin–orbit coupling", "program": "dft", "known_error": "In our tests on three crystals of molecules or rare-gas atoms the refractive index was 6 to 9% too high, partly because their relaxed cells are denser than the measured ones."}, "notes": ["The onsets rest on HSE06's gap, which is too narrow in such crystals, and leave out excitons, which lower a real edge and so take back much of that error, or reverse it. In our two tests, that gap lay 0.3 and 0.4 eV above the measured edge of absorption.", "Coordinates of k are in the reciprocal axes of the conventional cell.", "The remaining notes are on the crystal's structure and ground state.", "In a crystal of molecules, the gap in r²SCAN+rVV10 was typically 35 to 45% narrower than by G₀W₀ in our tests."], "structure": {"cell": {"a": 6.781, "b": 7.129, "c": 13.305, "alpha": 89.87, "beta": 87.83, "gamma": 105.67}, "sites": [["Ta", "1a", 0, 0, 0], ["Ta", "1b", 0, 0, 0.5], ["P", "2i", 0.3731, 0.5914, 0.2397], ["Cl", "2i", 0.0886, 0.007, 0.3277], ["Cl", "2i", 0.1202, 0.2783, 0.8948], ["Cl", "2i", 0.1068, 0.5206, 0.3104], ["Cl", "2i", 0.1352, 0.8115, 0.8847], ["Cl", "2i", 0.2445, 0.3024, 0.5197], ["Cl", "2i", 0.2494, 0.8336, 0.5354], ["Cl", "2i", 0.3136, 0.0814, 0.0808], ["Cl", "2i", 0.3364, 0.5858, 0.0954], ["Cl", "2i", 0.476, 0.5946, 0.7236], ["Cl", "2i", 0.4732, 0.1503, 0.7204]], "relaxed_in": "r²SCAN+rVV10", "starting_structure": "a measured one from the Crystallography Open Database"}, "values": {"refractive_index_at_long_wavelengths": 1.91, "electronic_permittivity": 3.65, "refractive_index_at_589_nm": 1.97, "refractive_index_at_589_nm_by_polarisation": {"at 20° from b": 1.96, "at 40° from a": 1.97, "at 20° from c": 1.98}, "birefringence_at_long_wavelengths": 0.016, "birefringence_at_589_nm": 0.02, "abbe_number": 20, "onset_of_direct_absorption_at_1_per_μm_eV": 4.08, "onset_above_band_gap_eV": 0.18, "onset_of_direct_absorption_at_10_per_μm_eV": 4.38, "direct_absorption_at_589_nm_per_μm": 0, "efficiency_of_an_ideal_solar_cell_0.5_μm_thick_by_direct_absorption_percent": 0.0}, "ground_state": {"method": "r²SCAN+rVV10", "program": "dft", "energy_above_hull_meV_per_atom": 0, "magnetic_order": "none"}, "notes_on_the_results": {"notes": ["Every transition is moved up by 0.90 eV, which makes the least direct gap 3.94 eV, as in HSE06. The band gap in HSE06 is 3.89 eV, and without phonons nothing is absorbed between the two.", "The transition across r²SCAN+rVV10's least direct gap, at the zone-boundary point k = (0.5, 0, 0), is forbidden or nearly so: its Kane energy 2|p|²/m is under 0.01 eV. The first transition at that point whose mean Kane energy is 1 eV or more lies 0.79 eV higher.", "The polarisations' onsets lie close together: their spread, from where one reaches 1 per μm to where all do, is 0.06 eV.", "Up to 11 eV, the mean ε₂, smoothed by 0.1 eV, has peaks of 6.9 at 5.0 eV, 0.99 at 6.4 eV, 5.0 at 7.9 eV and 5.8 at 9.4 eV."]}, "run_times": {"this_property": ["HSE06 single point with band energies (24 atoms, 18 k-points, bands at 8 k-points): 28 s on 32 vCPUs (AMD EPYC).", "r²SCAN+rVV10 single point with independent-particle optics (24 atoms, 32 k-points, 8-point k-mesh for the optics, 210 bands, k·p interpolation between the k-points): 33 s on 16 vCPUs (AMD EPYC).", "r²SCAN+rVV10 single point with independent-particle optics (24 atoms, 32 k-points, 1 k-point for the optics, 59 empty bands): 30 s on 16 vCPUs (AMD EPYC).", "Together these used 32 vCPU-minutes."]}}